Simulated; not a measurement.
{"formula": "LaBi3Te6", "space_group": "P2_1/m", "property": "refractive index and optical absorption", "method": {"name": "r²SCAN with spin–orbit coupling, by independent particles, with the shift that would give HSE06's gap without the coupling, and without excitons, local fields or phonons", "program": "dft", "known_error": "In our tests it missed 15 measured gaps of compounds of Tl, Pb or Bi by 0.4 eV on average, mostly too low, and eight refractive indices were 4% too high."}, "notes": ["Each transition is smeared by 0.1 eV, which limits how well an onset is placed.", "r²SCAN misplaces the f levels of La, so the transitions from or to them are unreliable.", "The remaining notes are on the crystal's structure and ground state.", "The ground state's band edges weren't searched for again with spin–orbit coupling, so its gap with that may be too wide. The ground state's two gaps alone don't show whether spin–orbit coupling has inverted the bands.", "Without spin–orbit coupling, the gap in r²SCAN+rVV10 of a compound of Pb, Bi or Po can be far wider than the real one, as it is in PbTe and Bi₂Te₃.", "With spin–orbit coupling a gap in r²SCAN+rVV10 is usually too narrow, unless the bands are inverted, so it needn't be nearer the real one than the gap without."], "values": {"refractive_index_at_long_wavelengths": 4.53, "electronic_permittivity": 20.5, "refractive_index_at_589_nm": 4.27, "refractive_index_at_589_nm_by_polarisation": {"at 20° from a": 4.17, "along b": 4.3, "at 41° from c": 4.37}, "birefringence_at_long_wavelengths": 0.51, "birefringence_at_589_nm": 0.2, "abbe_number": null, "onset_of_direct_absorption_at_1_per_μm_eV": 0.47, "onset_above_band_gap_eV": 0.14, "onset_of_direct_absorption_at_10_per_μm_eV": 1.09, "direct_absorption_at_589_nm_per_μm": 45, "efficiency_of_an_ideal_solar_cell_0.5_μm_thick_by_direct_absorption_percent": 6.1}, "structure": {"cell": {"a": 13.141, "b": 4.403, "c": 13.132, "beta": 110.34}, "sites": [["La", "2e", 0.1959, 0.25, 0.0437], ["Bi", "2e", 0.3423, 0.25, 0.4501], ["Bi", "2e", 0.6028, 0.25, 0.1483], ["Bi", "2e", 0.9598, 0.25, 0.6953], ["Te", "2e", 0.1217, 0.25, 0.4759], ["Te", "2e", 0.2342, 0.25, 0.8005], ["Te", "2e", 0.5626, 0.25, 0.3862], ["Te", "2e", 0.6011, 0.25, 0.9201], ["Te", "2e", 0.7577, 0.25, 0.7478], ["Te", "2e", 0.9721, 0.25, 0.1081]], "relaxed_in": "r²SCAN+rVV10", "starting_structure": "a calculated one from the Alexandria database"}, "ground_state": {"method": "r²SCAN+rVV10", "program": "dft", "energy_above_hull_meV_per_atom": 27, "magnetic_order": "none"}, "notes_on_the_results": {"notes": ["Every transition is moved up by 0.19 eV, which without the coupling would make the least direct gap 1.13 eV, as in HSE06. The coupling narrows r²SCAN's least direct gap by 0.65 eV, to 0.28 eV, which the shift makes 0.47 eV. It narrows r²SCAN's band gap by 0.80 eV, and the same change turns the 1.13 eV in HSE06 into 0.33 eV.", "Some polarisation reaches 1 per μm at 0.47 eV, and at 0.70 eV all of them do, a spread of 0.23 eV. The first polarisation lies along b and the last along c, 90° apart.", "Up to 7 eV, the mean ε₂, smoothed by 0.1 eV, has a peak of 19 at 2.6 eV.", "Light of 589 nm lies above the direct gap, so the index there is the real part of a complex one, which we haven't tested and which can change fast with the wavelength. The mean index doesn't rise from 656 nm to 486, where it is 4.60 and 3.93, so it has no Abbe number.", "Sunlight (AM1.5G) offers 68.4 mA/cm² above the band gap of 0.33 eV, of which a film 500 nm thick on a mirror, with no reflection at its front, absorbs 66.1 by direct transitions. With only the radiative loss of a perfect absorber with that gap, a film's efficiency would be 6.1%.", "Without the coupling, by the same functional and shift, absorption would reach 1 per μm at 1.34 eV, which is 0.21 eV above its band gap of 1.13 eV; the spread between polarisations would be 0.16 eV; at 589 nm the absorption would be 38 per μm and the index 5.50; a film's efficiency would be 27.6%.", "HSE06's own gap with the coupling is 0.21 eV, where this spectrum takes 0.33."]}, "run_times": {"this_property": ["r²SCAN single point (20 atoms, 18 k-points): 17 s on 4 vCPUs (AMD EPYC).", "r²SCAN single point (20 atoms, 56 k-points): 16 s on 16 vCPUs (AMD EPYC).", "r²SCAN single point with band energies, 3 runs (20 atoms, 18 k-points): from 23 s (bands at 37 k-points) to 28 s (bands at 45 k-points) on 16 vCPUs (AMD EPYC), summing to 77 s.", "HSE06 single point with band energies (20 atoms, 18 k-points, bands at 5 k-points): 43 s on 32 vCPUs (AMD EPYC).", "r²SCAN+SOC single point with band energies (20 atoms, 18 k-points, with a search for the band edges over many further k-points): 31 s on 16 vCPUs (AMD EPYC).", "r²SCAN+SOC ground state and band symmetries (20 atoms, 24 k-points): 11 min on 16 vCPUs (AMD EPYC).", "r²SCAN+SOC single point with independent-particle optics (20 atoms, 30 k-points, 240-point k-mesh for the optics, 594 bands): 12 min on 16 vCPUs (AMD EPYC).", "r²SCAN single point with independent-particle optics (20 atoms, 30 k-points, 240-point k-mesh for the optics, 297 bands): 2.0 min on 16 vCPUs (AMD EPYC).", "r²SCAN single point with independent-particle optics (20 atoms, 32 k-points, 16-point k-mesh for the optics, 297 bands, k·p interpolation between the k-points): 3.6 min on 4 vCPUs (AMD EPYC).", "Together these used 7.9 vCPU-hours."]}}